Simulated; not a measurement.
{"formula": "BaEuCu2Te2F2", "space_group": "P4mm", "property": "Bader charges", "method": {"name": "r²SCAN, with Bader's analysis of the density", "program": "our DFT code", "known_error": "In our tests on over 100 crystals, our DFT code's and VASP's mean charges of an element differed by 0.01 e in the median, and by about 0.3 e at most, in perchlorates, where our DFT code's match a calculation with all the electrons."}, "notes": ["A Bader charge is not an oxidation state: in a salt it's usually smaller, and in an alloy it also counts how the atoms share the space.", "Our own script averages the atoms' charges, and gives any maximum of the density on a bond between two like atoms of a non-metal or metalloid to those atoms.", "The values leave out spin–orbit coupling.", "The remaining notes are on the crystal's structure and ground state.", "r²SCAN can make the volume of a compound of divalent Eu 5% too small.", "r²SCAN puts europium's filled 4f states too high, so the real gap may be much wider than r²SCAN's.", "With spin–orbit coupling a gap in r²SCAN is usually too narrow, so it needn't be nearer the real one than the gap without.", "r²SCAN can choose the wrong magnetic order, or give one to a crystal that really has none."], "caution": "The crystal's structure or ground state is in some doubt; see the notes after the results.", "structure": {"cell": {"a": 4.31, "c": 9.307}, "sites": [["Ba", "1a", 0, 0, 0], ["Eu", "1b", 0.5, 0.5, 0.3079], ["Cu", "2c", 0.5, 0, 0.6419], ["Te", "1a", 0, 0, 0.4751], ["Te", "1b", 0.5, 0.5, 0.8103], ["F", "2c", 0.5, 0, 0.1651]], "relaxed_in": "r²SCAN", "starting_structure": "a calculated one from the Open Quantum Materials Database"}, "values": {"mean_charges_e": {"Ba": 1.54, "Eu": 1.58, "Cu": 0.22, "Te": -0.92, "F": -0.86}, "mean_basin_volumes_Å3": {"Ba": 24.5, "Eu": 19.7, "Cu": 15.2, "Te": 34.7, "F": 14.3}}, "ground_state": {"method": "r²SCAN", "program": "our DFT code", "energy_above_hull_meV_per_atom": 42, "magnetic_order": "antiferromagnetic", "kind_of_order_is_decided_in_this_method": false}, "notes_on_the_results": {"notes": ["The remaining notes are on the crystal's structure and ground state.", "Going by its formulas, the lowest mixture of competing phases holds more trivalent Eu than the crystal does. r²SCAN binds that ion too weakly, and so puts the crystal too low against that mixture.", "The magnetic order is undecided, since the lowest states are too close to rank with confidence."]}, "run_times": {"this_property": ["Our DFT code, r²SCAN single point with Bader charges (16 atoms, 108 k-points, spin-polarised): 9.2 min on 4 vCPUs (Intel Xeon)."]}}